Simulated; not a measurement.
{"formula": "Zn3Se2S", "space_group": "Cc", "property": "point defect", "of": {"defect": "interstitial H"}, "method": {"name": "DD-RSH-CAM supercell at one k-point, with the atoms held where r²SCAN left them after a search in PBEsol, and corrected for its size", "program": "VASP 6.6.1, with our DFT code for the band gap and the permittivities, and pydefect 0.10.1 for the correction", "known_error": "Hydrogen's levels were 0.13 eV from measured ones on average in eight semiconductors."}, "notes": ["Charges from +1 to −1 were calculated, in a supercell of 48 atoms whose images lie 10.4 Å apart. There, at one mean-value k-point, away from Γ, VASP relaxed eleven defect structures with PBEsol, and then, with r²SCAN, the best at each charge that the defect held. A relaxation stops, often at its first step in the second functional, once it is predicted to gain under 4 meV more in the first or 8 meV in the second, and that gain is counted. One that runs out of steps may have up to 50 meV left. The size correction (after Kumagai and Oba) uses a static permittivity of 9.2.", "VASP then ran DD-RSH-CAM on four of the defect's structures and on the perfect cell, with the atoms held. Those are the states that were stable in r²SCAN or might become so, and the hybrid hasn't tested any other charge. The valence-band top is the perfect cell's highest level, moved by r²SCAN's step from its k-point to the true top, and the gap of 3.3 eV is DD-RSH-CAM's by our DFT code. DD-RSH-CAM's share of exact exchange falls from 100% at short range to 16% at long range, which is the inverse of the crystal's electronic permittivity, and is half way between at 0.4 Å.", "Only its likeliest places were calculated, so a lower one may have been missed. Only the nearest neighbours are listed, so longer bonds may be left out.", "The remaining notes are on the crystal's structure and ground state.", "The gap in r²SCAN is typically 20 to 30% too narrow, by our tests."], "values": {"host_band_gap_eV": 3.31, "stable_charges": [1, -1], "transition_levels": [{"charges": "+1/-1", "above_valence_band_eV": 2.22, "below_conduction_band_eV": 1.1}]}, "structure": {"cell": {"a": 6.825, "b": 11.823, "c": 6.822, "beta": 109.44}, "sites": [["Zn", "4a", 0, 0.0775, 0], ["Zn", "4a", 0.0034, 0.2432, 0.513], ["Zn", "4a", 0.0186, 0.4165, 0.0135], ["Se", "4a", 0.3817, 0.084, 0.1335], ["Se", "4a", 0.3826, 0.2521, 0.6334], ["S", "4a", 0.3823, 0.4187, 0.1342]], "relaxed_in": "r²SCAN", "starting_structure": "a calculated one from the Alexandria database"}, "ground_state": {"method": "r²SCAN", "program": "our DFT code", "energy_above_hull_meV_per_atom": 5, "magnetic_order": "none"}, "notes_on_the_results": {"notes": ["As the Fermi level rises through the gap, the defect's charge goes from +1 to −1. (+1/−1) lies 2.22 eV above the valence-band top and 1.10 eV below the conduction-band bottom. It takes more than one electron at once (negative U), and there the charge 0 lies 0.58 eV higher.", "Counting from the valence-band top, the study from r²SCAN's energies, in HSE06's gap of 2.7 eV, has (+1/−1) at 1.74 eV. That puts (+1/−1) 0.93 eV below HSE06's conduction-band bottom.", "At a charge of +1, it has 1 S at 1.36 Å, and one Zn atom has moved 0.8 Å away from it. At a charge of −1, it has 2 Zn at 1.69 to 1.74 Å."]}, "run_times": {"this_property": ["Our DFT code, r²SCAN DFPT permittivity and Born charges with their ground state (12 atoms, 4×4×4 k-mesh, 6×6×6 k-mesh for the density and further k-points of its own for the field's response): 1.8 min on 16 vCPUs (AMD EPYC).", "Our DFT code, RPA@r²SCAN dielectric matrix at one q-point with its ground state (12 atoms, 3 k-points, 1,083 empty bands, 150 eV screening cutoff): 39 s on 16 vCPUs (AMD EPYC).", "Our DFT code, DD-RSH-CAM single point (12 atoms, 36 k-points): 78 s on 16 vCPUs (AMD EPYC).", "Our DFT code, DD-RSH-CAM's screened stand-in single point with band energies (12 atoms, 36 k-points, bands at 1 k-point): 69 s on 16 vCPUs (AMD EPYC).", "Our DFT code, r²SCAN single point (12 atoms, 36 k-points): 8 s on 4 vCPUs (AMD EPYC 9R45).", "Our DFT code, HSE06 single point with band energies (12 atoms, 36 k-points, bands at 1 k-point): 87 s on 16 vCPUs (AMD EPYC).", "Our DFT code, r²SCAN single point with band energies (12 atoms, 80 k-points, bands at 4 k-points): 19 s on 4 vCPUs (Intel Xeon).", "Our DFT code, r²SCAN DFPT Γ-point phonons, permittivity and Born charges with their ground state (12 atoms, 4×4×4 k-mesh, 6×6×6 k-mesh for the density and further k-points of its own for the field's response): 2.6 min on 16 vCPUs (AMD EPYC).", "pydefect, finite-size charge corrections, 17 runs: 2 to 3 s each on 4 vCPUs, summing to 37 s.", "Its runs, timed or not, include those on the perfect crystal, and the semilocal search for the defect's structures."]}}